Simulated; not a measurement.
{"formula": "ZrN", "space_group": "Fm-3m", "property": "optical response and colour of a metal", "method": {"name": "r²SCAN", "program": "dft", "known_error": "In our tests on 21 metals, its reflectance near 633 nm missed the measured one by 4 percentage points in the median, but by 19 to 28 in copper, TiN and AuAl₂, and in an earlier test by 38 in VN."}, "notes": ["The spectrum is that of independent particles, without local fields or spin–orbit coupling. The free electrons' damping isn't calculated, but taken as 0.1 eV. The transitions between bands are smeared by 0.1 eV, and their lifetimes, which would smooth peaks and dips, are left out.", "A reflectance is a flat surface's at normal incidence, and the colour is that of its mirror reflection in daylight. They and ε are means over polarisations. The film is free-standing and has that mean ε, and the sunlight is AM1.5G. The sphere is far smaller than the wavelength, and a value for a range is a mean over photon energy.", "The lowest plasmon is taken as the first energy at which ε₁ rises through zero with an ε₂ under 2, or under 5 if that zero is sharp. The strongest peak of energy loss can lie far higher."], "caution": "The crystal's structure or ground state is in some doubt; see the notes after the results.", "structure": {"cell": {"a": 4.586}, "sites": [["Zr", "4a", 0, 0, 0], ["N", "4b", 0.5, 0.5, 0.5]], "relaxed_in": "r²SCAN", "starting_structure": "a measured one from the Crystallography Open Database"}, "values": {"unscreened_plasma_energy_of_free_electrons_eV": 8.89, "lowest_plasmon_eV": 3.24, "interband_onset_eV": null, "width_of_clear_window_above_plasmon_eV": 0.32, "reflectance_percent": {"450 nm": 82, "550 nm": 93, "633 nm": 95, "650 nm": 96}, "permittivity_at_633_nm": {"ε1": -14, "ε2": 1.4}, "interband_ε2": {"0.5 eV": 1.3, "0.75 eV": 0.62, "1 eV": 0.41, "1.25 eV": 0.3, "1.5 eV": 0.23, "2 eV": 0.31, "3 eV": 0.55, "5 eV": 4.0}, "plasmonic_quality_−ε1/ε2_at_633_nm": 10, "colour_CIELAB": {"L*": 97, "a*": -2, "b*": 9, "C*": 9}, "sunlight_absorbed_by_an_opaque_piece_percent": 10, "daylight_through_a_10_nm_film_percent": 68, "absorption_of_a_small_sphere_in_water_um2_per_um3": {"400 to 700 nm": 70, "700 to 1350 nm": 0.52}, "mean_interband_ε2_from_800_to_2500_nm": 0.49}, "measured": ["The measured plasma energy is 8.07 eV, at room temperature, by spectroscopic ellipsometry, on an epitaxial film (assessed by Patsalas et al., Materials Science and Engineering R, 2018).", "Measured on ZrN (Fm-3m): plasma energy 7.66 eV (film, 295 K, Drude-Lorentz fit to published optical spectra).", "Measured on ZrN (Fm-3m): plasma energy 8.08 eV (film, Drude-Lorentz fit to a published dielectric function).", "Measured on ZrN (Fm-3m): plasma energy 7.35 eV (film, 295 K, Drude-Lorentz fit to published optical spectra)."], "ground_state": {"method": "r²SCAN", "program": "dft", "energy_above_hull_meV_per_atom": 0, "magnetic_order": "none"}, "notes_on_the_results": {"notes": ["With the transitions between bands, the lowest plasmon lies at 3.24 eV, where the mean ε₁ rises through zero and ε₂, with the free electrons' part, is 0.93.", "The mean ε₂ of the transitions between bands is already over 1 at 0.3 eV, the lowest energy that is looked at, so no onset is given. But it falls under 1 higher up. Counting only energies below 5 eV, it stays there longest from 0.57 eV, and that stretch ends at 3.56 eV. It stays under 1 from the plasmon up to 3.56 eV, which is a clear window of 0.32 eV.", "Between 0.5 and 5 eV, a small sphere of it in water absorbs with its most prominent peak at 2.74 eV, where its cross-section for each volume is 348 μm² per μm³ and ε is −3.5 + 0.84i. The sphere's plasmon needs ε₁ near −3.5 and a small ε₂.", "The remaining notes are on the crystal's structure and ground state.", "Learned potentials relaxed some other structures of this formula and put them higher, and DFT didn't calculate them, so one may still be lower."]}, "run_times": {"this_property": ["r²SCAN single point with independent-particle optics (2 atoms, 13×13×13 k-mesh, 14 empty bands): 7 s on 4 vCPUs (AMD EPYC)."]}}